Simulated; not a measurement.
{"formula": "SrAg5F8", "space_group": "I-4m2", "property": "electric field gradients and quadrupole couplings", "method": {"name": "r²SCAN", "program": "dft", "known_error": "In our tests on 74 crystals, none a known magnet or with a U, 83 quadrupole couplings lay typically 10% from the measured ones, but small ones can be far off, and in four salts with nearly degenerate d orbitals Fe's Mössbauer splittings were mostly 1.6 to 3 times too large."}, "notes": ["The gradients are for atoms at rest. Vzz is the tensor's principal value of largest size. A coupling is the size of eQVzz/h, for the isotope's tabulated quadrupole moment Q (Stone, IAEA, INDC(NDS)-0833, 2021). A site's number counts its element's sites in the structure's order.", "The gradients are those of the magnetic state, whose order, uneven filling of the orbitals or slight distortion can give a site a gradient or an asymmetry that the structure's symmetry forbids. Where it makes a site's atoms differ, the largest is given. An NQR line leaves out the hyperfine field of that order, which would split it.", "The remaining notes are on the crystal's structure and ground state.", "r²SCAN can choose the wrong magnetic order, or give one to a crystal that really has none."], "caution": "The crystal's structure or ground state is in some doubt; see the notes after the results.", "values": {"sites": {"Ag1": {"Vzz_1e21_V_per_m2": -5.95, "asymmetry": 0.0}, "Ag2": {"Vzz_1e21_V_per_m2": -4.1, "asymmetry": 0.37}, "Sr": {"Vzz_1e21_V_per_m2": 6.75, "asymmetry": 0.0, "Vzz_axis": "along c", "isotope": "87Sr", "quadrupole_coupling_size_MHz": 49.8, "highest_NQR_line_MHz": 8.29}, "F1": {"Vzz_1e21_V_per_m2": 3.58, "asymmetry": 0.56}, "F2": {"Vzz_1e21_V_per_m2": 8.62, "asymmetry": 0.08}}}, "structure": {"cell": {"a": 7.262, "c": 7.909}, "sites": [["Ag", "2a", 0, 0, 0], ["Ag", "8i", 0.2609, 0, 0.3591], ["Sr", "2c", 0, 0.5, 0.25], ["F", "8i", 0.1857, 0, 0.6694], ["F", "8i", 0.2999, 0, 0.0279]], "relaxed_in": "r²SCAN", "starting_structure": "a calculated one from the Alexandria database"}, "ground_state": {"method": "r²SCAN", "program": "dft", "energy_above_hull_meV_per_atom": 42, "magnetic_order": "antiferromagnetic"}, "notes_on_the_results": {"notes": ["The remaining notes are on the crystal's structure and ground state.", "Another structure of this formula, one from Alexandria in space group I-4, lies 10 meV per atom below the crystal.", "Without a U, the gap in r²SCAN of a compound with moments on an open d shell can be several times too narrow."]}, "run_times": {"this_property": ["r²SCAN single point with electric field gradients (28 atoms, 256 k-points, spin-polarised): 2.3 min on 16 vCPUs (AMD EPYC)."]}}